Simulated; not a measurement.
{"formula": "SmCo3B2", "space_group": "P6/mmm", "property": "relaxed structure and formation energy", "method": {"name": "r²SCAN", "program": "our DFT code", "known_error": "On magnetic metals in our tests, it missed measured formation enthalpies by 0.08 eV per atom and volumes by 2% on average. Its competing phases and elements may have used one too. Put on one zero, their energies agreed within 0.13 meV per atom in nine of ten, but about one magnetic run in fifty ended in another state."}, "notes": ["A learned potential took the relaxation's first steps, and DFT finished it. No distortion of lower symmetry was looked for, except any that an order of spins or orbitals brings, so the crystal may be unstable against one.", "The hull is built from a list of measured and predicted phases of these elements, in the same method. Most of those were relaxed by a learned potential and then loosely by DFT, which in a few left the potential's cell as it was.", "The states at the Fermi level are averaged over about 0.1 eV.", "Our list of phases has no other structure of this formula, so none was compared.", "Sm is calculated as trivalent, with its 4f electrons held in the core, so their moment and levels are left out. Its PAW file is pslibrary's, regenerated with an added f projector that was set by agreement with VASP.", "Holding 4f in the core leaves false steps in formation energy from one lanthanide to the next. The energy above the hull mostly cancels these steps. r²SCAN puts the magnetic metals Cr, Fe and Co too low in energy beside many of their compounds, so one that has been made can seem unstable, most of all where that element is among its competing phases. In our tests, the formation energies of CoSb, Co₂P, Zr₂Co, HfCo₂, FeGe, FeSi and Cr₃Si lay about 0.1 to 0.2 eV per atom above measured ones, but those of Pt's alloys with Cr or Fe (CrPt₃, FePt, FePt₃ and Fe₃Pt) lay about as far below. A frozen 4f shell overstates the lanthanides' contraction. In our r²SCAN tests against measured cells, insulators' volumes were typically 2% too large with Pr or Nd and 1 to 2% too small with Dy to Tm, against 0.5% too large with Y, La or Lu.", "r²SCAN can give a metal moments that are too large, or that the real one lacks, and can choose the wrong order."], "structure": {"cell": {"a": 5.088, "c": 2.943}, "sites": [["Sm", "1a", 0, 0, 0], ["Co", "3g", 0.5, 0, 0.5], ["B", "2c", "1/3", "2/3", 0]], "relaxed_in": "r²SCAN", "before_relaxation": {"source": "a measured one from the Crystallography Open Database", "space_group": "P6/mmm", "cell": {"a": 5.11, "c": 2.995}, "sites": [["Sm", "1a", 0, 0, 0], ["Co", "3g", 0.5, 0, 0.5], ["B", "2c", "1/3", "2/3", 0]]}}, "values": {"formation_energy_eV_per_atom": -0.357, "energy_above_hull_meV_per_atom": 55, "band_gap_eV": 0.0, "states_at_fermi_level_per_eV_per_atom": 0.34, "unenhanced_sommerfeld_coefficient_mJ_per_K2_per_mol_of_atoms": 0.8, "density_g_per_cm3": 8.78, "volume_Å3_per_atom": 10.99, "magnetic_order_without_4f_moments": "antiferromagnetic", "kind_of_order_is_decided_in_this_method": true, "net_moment_without_4f_moments_μB_per_formula_unit": 0.0, "dimensions_of_bonding": 3, "is_polar": false, "nearest_neighbours_Å": {"Co–B": 2.08, "Sm–B": 2.94}, "neighbours": {"Sm": "6 B at 2.94 Å, 12 Co at 2.94 Å and 2 Sm at 2.94 Å", "Co": "4 B at 2.08 Å, 4 Co at 2.54 Å and 4 Sm at 2.94 Å", "B": "6 Co at 2.08 Å and 3 Sm at 2.94 Å [BCo₆Sm₃ tricapped trigonal prism]"}, "lowest_mixture_of_other_formulas": [{"formula": "SmCo2B2", "space_group": "I4/mmm", "share_of_atoms": 0.833, "formation_energy_eV_per_atom": -0.495, "structure_is_from": "the Materials Project"}, {"formula": "Co", "share_of_atoms": 0.167}], "energy_above_that_mixture_meV_per_atom": 55}, "measured": ["Measured at an unlisted temperature: a = 5.110 Å and c = 2.995 Å (Ido et al., Journal of Applied Physics 75, 7140, 1994; COD 1540132). The relaxed volume is 2.6% smaller.", "Measured: volume 11.29 Å³/atom (diffraction)."], "notes_on_the_results": {"notes": ["The formation energy is relative to rhombohedral Sm, ferromagnetic fcc Co (lower in r²SCAN than its usual form) and α-rhombohedral B.", "The relaxed crystal is itself among the listed phases, one from the Materials Project, and the Materials Project or the COD lists a sample in its space group."]}, "run_times": {"relaxation_and_ground_state": ["Our DFT code, r²SCAN single point, 7 runs (6 atoms): from 7 s (200 k-points, spin-polarised) to 20 s (1,700 k-points, spin-polarised) on 4 vCPUs (AMD EPYC), summing to 72 s.", "Our DFT code, r²SCAN single point, 3 runs (12 atoms, spin-polarised): from 12 s (850 k-points) to 20 s (416 k-points, light settings) on 16 vCPUs (AMD EPYC), summing to 45 s.", "Our DFT code, r²SCAN relaxation, 3 runs (spin-polarised): from 11 s (6 atoms, 832 k-points, 5 steps) to 37 s (12 atoms, 850 k-points, 6 steps) on 16 vCPUs (AMD EPYC), summing to 61 s.", "Our DFT code, r²SCAN single point (12 atoms, 448 k-points, spin-polarised, light settings): 34 s on 4 vCPUs (AMD EPYC).", "Our DFT code, r²SCAN single point, 2 runs (12 atoms, spin-polarised, light settings): 28 s (448 k-points) and 50 s (512 k-points) on 16 vCPUs (AMD EPYC).", "Our DFT code, r²SCAN single point with band energies (12 atoms, 850 k-points, bands at 302 k-points, spin-polarised): 40 s on 16 vCPUs (AMD EPYC).", "Together these used 67 vCPU-minutes."]}}